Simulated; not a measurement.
{"formula": "Ti5Ru4Ir", "space_group": "P4/mmm", "property": "Bader charges", "method": {"name": "r²SCAN, with Bader's analysis of the density", "program": "our DFT code", "known_error": "In our tests on over 100 crystals, our DFT code's and VASP's mean charges of an element differed by 0.01 e in the median, and by about 0.3 e at most, in perchlorates, where our DFT code's match a calculation with all the electrons."}, "notes": ["Sites are numbered by element in the order of the structure's list, and are given only where an element's atoms differ by 0.05 e or more.", "A Bader charge is not an oxidation state: in a salt it's usually smaller, and in an alloy it also counts how the atoms share the space.", "Our own script averages the atoms' charges, and gives any maximum of the density on a bond between two like atoms of a non-metal or metalloid to those atoms.", "Electrons between the atoms, as in an electride, count as an atom's unless the density has a maximum there.", "The values leave out spin–orbit coupling."], "caution": "The crystal's structure or ground state is in some doubt; see the notes after the results.", "values": {"mean_charges_e": {"Ti": 1.47, "Ru": -1.43, "Ir": -1.63}, "charges_of_unlike_sites_e": {"Ti1": 1.45, "Ti2": 1.45, "Ti3": 1.5}, "mean_basin_volumes_Å3": {"Ti": 9.0, "Ru": 19.6, "Ir": 21.1}}, "structure": {"cell": {"a": 3.075, "c": 15.322}, "sites": [["Ti", "1a", 0, 0, 0], ["Ti", "2g", 0, 0, 0.1986], ["Ti", "2g", 0, 0, 0.3969], ["Ru", "2h", 0.5, 0.5, 0.1], ["Ru", "2h", 0.5, 0.5, 0.3], ["Ir", "1d", 0.5, 0.5, 0.5]], "relaxed_in": "r²SCAN", "starting_structure": "a calculated one from the Alexandria database"}, "ground_state": {"method": "r²SCAN", "program": "our DFT code", "energy_above_hull_meV_per_atom": 15, "magnetic_order": "ferromagnetic", "kind_of_order_is_decided_in_this_method": false}, "notes_on_the_results": {"notes": ["The remaining notes are on the crystal's structure and ground state.", "The magnetic order is undecided, since the lowest states are too close to rank with confidence. DFT often gives a metal weak moments that the real one lacks, so this one's may not be real.", "The moments vanish in a run with spin–orbit coupling, so the magnetic order that is given may exist only without it."]}, "run_times": {"this_property": ["Our DFT code, r²SCAN single point with Bader charges (10 atoms, 676 k-points, spin-polarised): 24 s on 16 vCPUs (AMD EPYC)."]}}